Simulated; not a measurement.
{"formula": "MgFeTi4O10", "space_group": "Amm2", "property": "Bader charges", "method": {"name": "r²SCAN+U (U = 2.5 eV on Fe and 1.4 eV on Ti), with Bader's analysis of the density", "program": "our DFT code", "known_error": "In our tests on over 100 crystals, our DFT code's and VASP's mean charges of an element differed by 0.01 e in the median, and by about 0.3 e at most, in perchlorates, where our DFT code's match a calculation with all the electrons."}, "notes": ["Sites are numbered by element in the order of the structure's list, and are given only where an element's atoms differ by 0.05 e or more.", "A Bader charge is not an oxidation state: in a salt it's usually smaller, and in an alloy it also counts how the atoms share the space.", "Our own script averages the atoms' charges, and gives any maximum of the density on a bond between two like atoms of a non-metal or metalloid to those atoms.", "The remaining notes are on the crystal's structure and ground state.", "In our tests on oxides, the gap in r²SCAN with a U missed measured ones by 0.5 eV on average, and was about as often too wide as too narrow.", "r²SCAN+U can choose the wrong magnetic order, or give one to a crystal that really has none."], "structure": {"cell": {"a": 10.076, "b": 3.738, "c": 9.78}, "sites": [["Mg", "2a", 0, 0, 0], ["Fe", "2b", 0.5, 0, 0.3873], ["Ti", "4c", 0.1814, 0, 0.3276], ["Ti", "4c", 0.3149, 0, 0.0607], ["O", "2a", 0, 0, 0.4122], ["O", "2b", 0.5, 0, 0.9891], ["O", "4c", 0.1363, 0, 0.1487], ["O", "4c", 0.1868, 0, 0.8817], ["O", "4c", 0.3074, 0, 0.5085], ["O", "4c", 0.3605, 0, 0.241]], "relaxed_in": "r²SCAN+U (U = 2.5 eV on Fe and 1.4 eV on Ti)", "starting_structure": "a calculated one from the Materials Project"}, "values": {"mean_charges_e": {"Mg": 1.77, "Fe": 1.52, "Ti": 2.38, "O": -1.28}, "charges_of_unlike_sites_e": {"O1": -1.43, "O2": -1.32, "O3": -1.24, "O4": -1.31, "O5": -1.28, "O6": -1.2}, "mean_basin_volumes_Å3": {"Mg": 4.7, "Fe": 10.1, "Ti": 7.0, "O": 14.1}}, "ground_state": {"method": "r²SCAN+U", "program": "our DFT code", "energy_above_hull_meV_per_atom": 1, "magnetic_order": "antiferromagnetic"}, "run_times": {"this_property": ["Our DFT code, r²SCAN+U single point with Bader charges (32 atoms, 120 k-points, spin-polarised): 62 s on 16 vCPUs (AMD EPYC)."]}}